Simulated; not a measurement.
{"formula": "HgZnO2", "space_group": "R-3m", "property": "spin–orbit splittings at the band edges", "method": {"name": "r²SCAN with spin–orbit coupling", "program": "dft", "known_error": "In our tests on 11 semiconductors with no atom heavier than tellurium, r²SCAN's split-off energies were typically 5% under the measured ones (in Carrier and Wei, arXiv:cond-mat/0403409), while its gaps are usually too narrow, and its spin splittings have had only one test against measurement (Sakano et al., arXiv:1205.3005)."}, "notes": ["The bands, and so the gap, were made self-consistent with spin–orbit coupling, with no atom moved.", "The crystal has an inversion, which with time reversal keeps every level twofold, so no band's spins are split.", "Coordinates of k are in the reciprocal axes of the conventional cell.", "The remaining notes are on the crystal's structure and ground state.", "The gap of an oxide of Zn, Cd, In or tetravalent Sn in r²SCAN is often half the real one."], "values": {"r²SCAN_gap_without_the_coupling_eV": 1.06, "r²SCAN_gap_with_the_coupling_eV": 1.12, "valence_top_at": "zone-boundary point k = (0, 0.5, 1)", "conduction_bottom_at": "Γ", "valence_spin_splitting_meV": 0, "valence_spin_splitting_coefficient_α_eV_Å": 0, "conduction_spin_splitting_meV": 0, "conduction_spin_splitting_coefficient_α_eV_Å": 0}, "structure": {"cell": {"a": 3.207, "c": 18.123}, "sites": [["Hg", "3a", 0, 0, 0], ["Zn", "3b", 0, 0, 0.5], ["O", "6c", 0, 0, 0.1095]], "relaxed_in": "r²SCAN", "starting_structure": "a calculated one from the Alexandria database"}, "ground_state": {"method": "r²SCAN", "program": "dft", "energy_above_hull_meV_per_atom": 58, "magnetic_order": "none"}, "notes_on_the_results": {"notes": ["Without the coupling, neither edge is a threefold level that lies clear of the other bands, so no split-off energy is given."]}, "run_times": {"this_property": ["r²SCAN+SOC single point with band energies (4 atoms, 196 k-points, with a search for the band edges over many further k-points): 12 s on 4 vCPUs (AMD EPYC)."]}}